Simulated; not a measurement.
{"formula": "AcAg2Ge2", "space_group": "I4/mmm", "property": "optical response and colour of a metal", "method": {"name": "r²SCAN", "program": "dft", "known_error": "In our tests on 21 metals, its reflectance near 633 nm missed the measured one by 4 percentage points in the median, but by 19 to 28 in copper, TiN and AuAl₂, and in an earlier test by 38 in VN."}, "notes": ["The spectrum is that of independent particles, without local fields or spin–orbit coupling. The free electrons' damping isn't calculated, but taken as 0.1 eV. The transitions between bands are smeared by 0.1 eV, and their lifetimes, which would smooth peaks and dips, are left out.", "A reflectance is a flat surface's at normal incidence, and the colour is that of its mirror reflection in daylight. They and ε are means over polarisations. The film is free-standing and has that mean ε, and the sunlight is AM1.5G. The sphere is far smaller than the wavelength, and a value for a range is a mean over photon energy. The dip is the lowest clear local minimum from 390 to 750 nm, and its place is only rough.", "r²SCAN puts the filled d bands of Ag too high, so any transitions from them begin too low, in a true metal by some tenths of an eV.", "The lowest plasmon is taken as the first energy at which ε₁ rises through zero with an ε₂ under 2, or under 5 if that zero is sharp. The strongest peak of energy loss can lie far higher. Over 8 eV ε₁ often grazes zero, so the plasmon can be many eV wide, and another zero could have counted. Its energy hasn't been tested against measurement."], "values": {"unscreened_plasma_energy_of_free_electrons_eV": 4.41, "least_unscreened_plasma_energy_over_polarisations_eV": 4.33, "polarisation_of_plasmon_and_onset": "none, as they are those of the mean ε", "lowest_plasmon_eV": 12.93, "interband_onset_eV": null, "reflectance_percent": {"450 nm": 44, "550 nm": 43, "633 nm": 44, "650 nm": 44}, "permittivity_at_633_nm": {"ε1": 1.1, "ε2": 12}, "dip_in_reflectance": {"wavelength_nm": 570, "reflectance_percent": 43}, "interband_ε2": {"0.5 eV": 9.9, "0.75 eV": 31, "1 eV": 34, "1.25 eV": 21, "1.5 eV": 17, "2 eV": 12, "3 eV": 15, "5 eV": 7.6}, "colour_CIELAB": {"L*": 72, "a*": 0, "b*": -1, "C*": 1}, "sunlight_absorbed_by_an_opaque_piece_percent": 48, "daylight_through_a_10_nm_film_percent": 36, "width_of_hyperbolic_range_eV": 0.0, "absorption_of_a_small_sphere_in_water_um2_per_um3": {"400 to 700 nm": 15, "700 to 1350 nm": 7.9}, "mean_interband_ε2_from_800_to_2500_nm": 25}, "structure": {"cell": {"a": 4.485, "c": 10.954}, "sites": [["Ac", "2a", 0, 0, 0], ["Ag", "4d", 0, 0.5, 0.25], ["Ge", "4e", 0, 0, 0.3856]], "relaxed_in": "r²SCAN", "starting_structure": "a calculated one from the Open Quantum Materials Database"}, "ground_state": {"method": "r²SCAN", "program": "dft", "energy_above_hull_meV_per_atom": 0, "magnetic_order": "none"}, "notes_on_the_results": {"notes": ["The free electrons' plasma energy is 4.41 eV (4.4 across c and 4.3 along c). The mean ε₁ first rises through zero at 0.67 eV, but with an ε₂ of 30 that is too damped to count as a plasmon. The lowest zero that is sharp, or has little loss, is the plasmon at 12.93 eV.", "Up to 8 eV, the mean ε₂ of the transitions between bands has local peaks of 37 at 0.9 eV and 15 at 3.0 eV. It is already over 1 at 0.3 eV, the lowest energy that is looked at, so no onset is given. A clear window, in which it stays under 1 just above the plasmon, is looked for only where the plasmon lies under 5 eV.", "At 633 nm, by axis, ε is 5.4 + 9.5i across c and −7.4 + 17i along c. Depending on the polarisation, it reflects 35% across c and 61% along c, a contrast of 26 points.", "The absorption of a small sphere of it in water has no strong, clear peak between 0.5 and 5 eV, but rises to 70 μm² per μm³ by 5 eV. The sphere's plasmon needs ε₁ near −3.5 and a small ε₂.", "From 1.48 eV to 2.76 eV, ε₁ is negative for one polarisation and positive for another, and that is the widest of several such stretches. But to count as hyperbolic it has to be larger in size than ε₂ in both, and no such range is 0.05 eV wide. Within that stretch it comes nearest at 1.86 eV, where ε is 4.3 + 9.5i across c and −8.6 + 19i along c."]}, "run_times": {"this_property": ["r²SCAN single point with independent-particle optics (5 atoms, 512 k-points, 44 empty bands, k·p interpolation between the k-points): 7.5 min on 4 vCPUs (AMD EPYC)."]}}